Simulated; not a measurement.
{"formula": "YAg3Al2", "space_group": "Cmmm", "property": "optical response and colour of a metal", "method": {"name": "r²SCAN", "program": "dft", "known_error": "In our tests on 21 metals, its reflectance near 633 nm missed the measured one by 4 percentage points in the median, but by 19 to 28 in copper, TiN and AuAl₂, and in an earlier test by 38 in VN."}, "notes": ["The spectrum is that of independent particles, without local fields or spin–orbit coupling. The free electrons' damping isn't calculated, but taken as 0.1 eV. The transitions between bands are smeared by 0.1 eV, and their lifetimes, which would smooth peaks and dips, are left out.", "A reflectance is a flat surface's at normal incidence, and the colour is that of its mirror reflection in daylight. They and ε are means over polarisations. The film is free-standing and has that mean ε, and the sunlight is AM1.5G. The sphere is far smaller than the wavelength, and a value for a range is a mean over photon energy. The dip is the lowest clear local minimum from 390 to 750 nm, and its place is only rough.", "r²SCAN puts the filled d bands of Ag too high, so any transitions from them begin too low, in a true metal by some tenths of an eV.", "The lowest plasmon is taken as the first energy at which ε₁ rises through zero with an ε₂ under 2, or under 5 if that zero is sharp. The strongest peak of energy loss can lie far higher. Over 8 eV ε₁ often grazes zero, so the plasmon can be many eV wide, and another zero could have counted. Its energy hasn't been tested against measurement."], "structure": {"cell": {"a": 5.367, "b": 9.5, "c": 4.464}, "sites": [["Y", "2a", 0, 0, 0], ["Ag", "2c", 0.5, 0, 0.5], ["Ag", "4i", 0, 0.3235, 0], ["Al", "4f", 0.25, 0.25, 0.5]], "relaxed_in": "r²SCAN", "starting_structure": "a guess, made by putting other elements into another crystal's structure, and relaxing or resizing it with learned potentials"}, "values": {"unscreened_plasma_energy_of_free_electrons_eV": 5.37, "least_unscreened_plasma_energy_over_polarisations_eV": 5.07, "polarisation_of_plasmon_and_onset": "along c", "lowest_plasmon_eV": 11.16, "interband_onset_eV": null, "reflectance_percent": {"450 nm": 48, "550 nm": 43, "633 nm": 49, "650 nm": 50}, "permittivity_at_633_nm": {"ε1": -0.78, "ε2": 13}, "dip_in_reflectance": {"wavelength_nm": 560, "reflectance_percent": 43}, "interband_ε2": {"0.5 eV": 62, "0.75 eV": 33, "1 eV": 15, "1.25 eV": 11, "1.5 eV": 11, "2 eV": 12, "3 eV": 14, "5 eV": 6.4}, "plasmonic_quality_−ε1/ε2_at_633_nm": 0.06, "colour_CIELAB": {"L*": 73, "a*": 4, "b*": -3, "C*": 5}, "sunlight_absorbed_by_an_opaque_piece_percent": 41, "daylight_through_a_10_nm_film_percent": 33, "width_of_hyperbolic_range_eV": 0.0, "absorption_of_a_small_sphere_in_water_um2_per_um3": {"400 to 700 nm": 18, "700 to 1350 nm": 8.2}, "mean_interband_ε2_from_800_to_2500_nm": 23}, "ground_state": {"method": "r²SCAN", "program": "dft", "energy_above_hull_meV_per_atom": 16, "magnetic_order": "none"}, "notes_on_the_results": {"notes": ["The free electrons' plasma energy is 5.37 eV (5.3 along a, 5.1 along b and 5.7 along c). The plasmon is given for light polarised along c, where the crystal conducts best. That polarisation's ε₁ first rises through zero at 2.00 eV, but with an ε₂ of 13 that is too damped to count as a plasmon. The lowest zero that is sharp, or has little loss, is the plasmon at 11.16 eV.", "Up to 8 eV, the mean ε₂ of the transitions between bands has a local peak of 15 at 2.8 eV. For light polarised along c, the ε₂ of the transitions between bands is already over 1 at 0.3 eV, the lowest energy that is looked at, so no onset is given. A clear window, in which it stays under 1 just above the plasmon, is looked for only where the plasmon lies under 5 eV.", "At 633 nm, by axis, ε is −3.6 + 9.1i along a, 1.7 + 16i along b and −0.43 + 13i along c. Depending on the polarisation, it reflects 51% along a, 48% along b and 47% along c, a contrast of 4 points.", "The absorption of a small sphere of it in water has no strong, clear peak between 0.5 and 5 eV, but rises to 82 μm² per μm³ by 5 eV. The sphere's plasmon needs ε₁ near −3.5 and a small ε₂.", "From 1.56 eV to 2.14 eV, ε₁ is negative for one polarisation and positive for another, and that is the widest of several such stretches. But to count as hyperbolic it has to be larger in size than ε₂ in both, and no such range is 0.05 eV wide. Within that stretch it comes nearest at 1.76 eV, where ε is −6.9 + 10i along a, 3.0 + 14i along b and −0.51 + 15i along c."]}, "run_times": {"this_property": ["r²SCAN single point with independent-particle optics (6 atoms, 504 k-points, 252-point k-mesh for the optics, 77 bands, k·p interpolation between the k-points): 43 s on 4 vCPUs (AMD EPYC)."]}}